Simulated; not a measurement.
{"formula": "RbLiSnCl4", "space_group": "P2_1/m", "property": "Bader charges", "method": {"name": "r²SCAN+rVV10, with Bader's analysis of the density", "program": "our DFT code", "known_error": "In our tests on over 100 crystals, our DFT code's and VASP's mean charges of an element differed by 0.01 e in the median, and by about 0.3 e at most, in perchlorates, where our DFT code's match a calculation with all the electrons."}, "notes": ["Sites are numbered by element in the order of the structure's list, and are given only where an element's atoms differ by 0.05 e or more.", "A Bader charge is not an oxidation state: in a salt it's usually smaller, and in an alloy it also counts how the atoms share the space.", "Our own script averages the atoms' charges, and gives any maximum of the density on a bond between two like atoms of a non-metal or metalloid to those atoms.", "The values leave out spin–orbit coupling.", "The remaining notes are on the crystal's structure and ground state.", "The gap of a halide in r²SCAN+rVV10 is typically 25 to 35% too narrow, by our tests."], "structure": {"cell": {"a": 6.634, "b": 6.897, "c": 9.025, "beta": 110.93}, "sites": [["Rb", "2e", 0.236, 0.25, 0.4511], ["Li", "2e", 0.7348, 0.25, 0.8143], ["Sn", "2e", 0.2841, 0.25, 0.9839], ["Cl", "2e", 0.8995, 0.25, 0.6365], ["Cl", "2e", 0.9526, 0.25, 0.081], ["Cl", "4f", 0.4967, 0.0097, 0.2175]], "relaxed_in": "r²SCAN+rVV10", "starting_structure": "a calculated one from the Alexandria database"}, "values": {"mean_charges_e": {"Rb": 0.88, "Li": 0.89, "Sn": 1.33, "Cl": -0.77}, "charges_of_unlike_sites_e": {"Cl1": -0.85, "Cl2": -0.75, "Cl3": -0.75}, "mean_basin_volumes_Å3": {"Rb": 28.9, "Li": 3.3, "Sn": 23.6, "Cl": 33.9}}, "ground_state": {"method": "r²SCAN+rVV10", "program": "our DFT code", "energy_above_hull_meV_per_atom": 56, "magnetic_order": "none"}, "run_times": {"this_property": ["Our DFT code, r²SCAN+rVV10 single point with Bader charges (14 atoms, 96 k-points): 6 s on 16 vCPUs (AMD EPYC)."]}}